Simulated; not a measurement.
{"formula": "CaSn(PO4)2", "space_group": "C2/m", "property": "Seebeck coefficient against doping and temperature", "of": {"carriers": "electrons"}, "method": {"name": "Boltzmann equation at a constant relaxation time, on HSE06's bands with spin–orbit coupling, as our own script fitted them to its levels and r²SCAN's", "program": "The DFT code and BoltzTraP2 26.3.1", "known_error": "In our only tests with gaps over 1 eV in r²SCAN, on three oxides and TiCoSb, whose gaps reach 2.2 eV, it fell short of all 14 measured coefficients, typically by a third."}, "notes": ["BoltzTraP2 interpolated the bands from 294 k-points that symmetry leaves distinct, and misses further points near the edges by about 1 meV.", "Each mass is that of one parabolic band with as many electrons and the same conductivity or Seebeck coefficient.", "The values without an axis are for grains of all orientations side by side. In so low a symmetry the axes are the conductivity's principal ones, which are found anew at each doping and temperature.", "While one sign of carrier conducts, the coefficient depends on how the relaxation time changes with energy, and not on its length. The second set of values has scattering in proportion to the density of states, which in doped crystals missed measurements by more, nearly always falling short, and sometimes had the wrong sign.", "The highest power factor is sought among the dopings of 10¹⁷ to 10²¹ per cm³ that give the coefficient the carriers' own sign, and leave the Fermi level within 0.5 eV of the gap.", "Doping only moves the Fermi level in the static crystal's bands, which is crude at 10²¹ per cm³. Phonon drag and polarons are left out, and whether the crystal can be so doped or so heated isn't calculated.", "The remaining notes are on the crystal's structure and ground state.", "The gap in r²SCAN is typically 20 to 30% too narrow, by our tests."], "structure": {"cell": {"a": 7.995, "b": 5.278, "c": 7.177, "beta": 91.45}, "sites": [["Ca", "2a", 0, 0, 0], ["Sn", "2c", 0, 0, 0.5], ["P", "4i", 0.3613, 0, 0.7274], ["O", "4i", 0.247, 0, 0.5527], ["O", "4i", 0.2791, 0, 0.9124], ["O", "8j", 0.0257, 0.2588, 0.2861]], "relaxed_in": "r²SCAN", "starting_structure": "a calculated one, made by putting other elements into a structure from the Materials Project or the Crystallography Open Database and relaxing it with the learned potential PET-OMat"}, "values": {"net_doping_per_cm3": [1e+18, 1e+19, 1e+20, 1e+21], "seebeck_coefficient_microvolt_per_K": {"300 K": [-441, -248, -90, -26], "600 K": [-535, -338, -158, -57], "900 K": [-595, -398, -211, -86]}, "seebeck_coefficient_with_scattering_by_density_of_states_microvolt_per_K": {"300 K": [-387, -198, -55, 19], "600 K": [-476, -281, -104, 16], "900 K": [-528, -331, -143, -2]}, "seebeck_coefficient_by_axis_microvolt_per_K": {"best conducting": {"300 K": [-443, -251, -94, -40], "600 K": [-543, -346, -168, -81], "900 K": [-613, -416, -231, -115]}, "second": {"300 K": [-439, -246, -88, -13], "600 K": [-529, -332, -150, -24], "900 K": [-580, -383, -193, -38]}, "third": {"300 K": [-438, -245, -86, 7], "600 K": [-526, -329, -146, -4], "900 K": [-573, -376, -184, -21]}}, "conductivity_over_relaxation_time_1e18_per_ohm_m_s": {"300 K": [0.042, 0.41, 3.9, 24], "600 K": [0.038, 0.38, 3.6, 23], "900 K": [0.034, 0.34, 3.2, 22]}, "conductivity_over_relaxation_time_by_axis_1e18_per_ohm_m_s": {"best conducting": {"300 K": [0.057, 0.56, 5.4, 45], "600 K": [0.054, 0.54, 5.3, 44], "900 K": [0.052, 0.51, 5.0, 43]}, "second": {"300 K": [0.036, 0.35, 3.2, 16], "600 K": [0.032, 0.32, 3.0, 15], "900 K": [0.028, 0.27, 2.5, 13]}, "third": {"300 K": [0.032, 0.32, 2.9, 11], "600 K": [0.029, 0.29, 2.6, 11], "900 K": [0.024, 0.24, 2.2, 9.4]}}, "fermi_level_above_the_conduction_band_bottom_eV": {"300 K": [-0.07, 0.0, 0.11, 0.4], "600 K": [-0.19, -0.07, 0.08, 0.38], "900 K": [-0.34, -0.16, 0.04, 0.35]}, "conductivity_mass_in_electron_masses": {"300 K": [0.68, 0.68, 0.73, 1.2], "600 K": [0.73, 0.74, 0.78, 1.2], "900 K": [0.82, 0.82, 0.87, 1.3]}, "seebeck_mass_in_electron_masses": {"300 K": [0.66, 0.67, 0.69, 0.88], "600 K": [0.69, 0.69, 0.71, 0.97], "900 K": [0.73, 0.73, 0.76, 1.0]}, "highest_power_factor_over_relaxation_time_1e10_W_per_m_K2_s": {"300 K": 3.4, "600 K": 9.1, "900 K": 17}, "doping_at_that_power_factor_per_cm3": {"300 K": 5e+19, "600 K": 1e+20, "900 K": 3e+20}, "seebeck_coefficient_at_that_power_factor_microvolt_per_K": {"300 K": -130, "600 K": -135, "900 K": -130}, "gap_of_these_bands_eV": 5.5}, "ground_state": {"method": "r²SCAN", "program": "dft", "energy_above_hull_meV_per_atom": 2, "magnetic_order": "none"}, "notes_on_the_results": {"notes": ["The bands are r²SCAN's, corrected by a fit to HSE06's own levels at 49 k-points. Near the edges the fit misses a point that is left out of it by about 3 meV, on average.", "The bands have a gap of 5.50 eV, against a gap of 4.36 eV in r²SCAN with spin–orbit coupling.", "Within 0.3 eV of their bottom, the conduction bands have minima at Γ (one valley)."]}, "run_times": {"this_property": ["r²SCAN+SOC single point with band energies, 5 runs (12 atoms, 60 k-points): from 11 s (bands at 13 k-points) to 22 s (bands at 102 k-points) on 16 vCPUs (AMD EPYC), summing to 88 s.", "Gaussian-process model of a hybrid's correction to the bands, 3 runs: 2 s each on 4 vCPUs (AMD EPYC), summing to 6 s.", "HSE06+SOC single point with band energies, 2 runs (12 atoms, 36 k-points, light settings): 52 s (bands at 16 k-points) and 61 s (bands at 20 k-points) on 16 vCPUs (AMD EPYC).", "BoltzTraP2, band interpolation and Boltzmann transport (12 atoms, 7 bands, 294 irreducible k-points): 12 s on 4 vCPUs (AMD EPYC).", "BoltzTraP2, band interpolation and search for valleys (12 atoms, 7 bands, 294 irreducible k-points): 5 s on 4 vCPUs (AMD EPYC).", "Together these used 55 vCPU-minutes."]}}